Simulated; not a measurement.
{"formula": "IrPt2Sn4", "space_group": "R-3m", "property": "relaxed structure and formation energy", "method": {"name": "r²SCAN", "program": "our DFT code", "known_error": "On alloys and other crystals with few anions or none in our tests, it missed measured formation enthalpies by 0.05 eV per atom and volumes by 1.5% on average. Its competing phases and elements may have used any of our builds. Put on one zero, their energies agreed within 0.13 meV per atom in nine of ten, but about one magnetic run in fifty ended in another state."}, "notes": ["A learned potential took the relaxation's first steps, and DFT finished it. No distortion of lower symmetry was looked for, except any that an order of spins or orbitals brings, so the crystal may be unstable against one.", "The values with spin–orbit coupling rest on a further run, with no atom moved. All the others leave it out. In our tests on six compounds, our DFT code and VASP differed by 0.01 eV per atom on average in the coupling's effect on the formation energy.", "The hull is built from a list of measured and predicted phases of these elements, in the same method. Most of those were relaxed by a learned potential and then loosely by DFT, which in a few left the potential's cell as it was.", "In our tests the cohesive energies of 22 transition metals missed by 0.4 eV per atom on average, and a compound carries its elements' errors in proportion.", "The states at the Fermi level are averaged over about 0.1 eV.", "A label such as Sn1 counts that element's sites, in the structure's order.", "The formation energy is relative to fcc Ir, fcc Pt and grey Sn.", "Our list of phases has no other structure of this formula, so none was compared.", "r²SCAN puts grey tin, the reference for Sn, about 0.1 eV per atom too far below white tin, the metal (against the real difference in Mehl et al., arXiv:2010.07168). So a metal's formation energy can be about 0.1 eV too high for each Sn atom, as our fit to measured intermetallics also finds, with a wide scatter. That changes its energy above the hull only where elemental Sn is a competing phase."], "structure": {"cell": {"a": 4.244, "c": 28.295}, "sites": [["Ir", "3a", 0, 0, 0], ["Pt", "6c", 0, 0, 0.0974], ["Sn", "6c", 0, 0, 0.1998], ["Sn", "6c", 0, 0, 0.3764]], "relaxed_in": "r²SCAN", "before_relaxation": {"source": "a calculated one from the Alexandria database", "space_group": "R-3m", "cell": {"a": 4.286, "c": 28.486}, "sites": [["Ir", "3a", 0, 0, 0], ["Pt", "6c", 0, 0, 0.0971], ["Sn", "6c", 0, 0, 0.1996], ["Sn", "6c", 0, 0, 0.3764]]}}, "values": {"formation_energy_eV_per_atom": -0.425, "energy_above_hull_meV_per_atom": 50, "cohesive_energy_eV_per_atom": 4.93, "band_gap_eV": 0.0, "states_at_fermi_level_per_eV_per_atom": 0.33, "unenhanced_sommerfeld_coefficient_mJ_per_K2_per_mol_of_atoms": 0.77, "density_g_per_cm3": 11.93, "volume_Å3_per_atom": 21.02, "magnetic_order": "none", "formation_energy_with_spin_orbit_eV_per_atom": -0.398, "band_gap_with_spin_orbit_eV": 0.0, "states_at_fermi_level_with_spin_orbit_per_eV_per_atom": 0.33, "dimensions_of_bonding": 3, "is_polar": false, "nearest_neighbours_Å": {"Pt–Sn": 2.65, "Ir–Sn": 2.74}, "neighbours": {"Ir": "6 Sn at 2.74 Å and 2 Pt at 2.76 Å", "Pt": "7 Sn (3 at 2.65, 3 at 2.89 and 1 at 2.90 Å) and 1 Ir at 2.76 Å", "Sn1": "4 Pt (3 at 2.65 and 1 at 2.90 Å) and 3 Sn at 3.09 Å", "Sn2": "3 Ir at 2.74 Å, 3 Pt at 2.89 Å and 6 Sn (3 at 3.46 and 3 at 3.54 Å)"}, "lowest_mixture_of_other_formulas": [{"formula": "PtSn", "space_group": "P6_3/mmc", "share_of_atoms": 0.571, "formation_energy_eV_per_atom": -0.607, "structure_is_from": "the Materials Project"}, {"formula": "IrSn2", "space_group": "Fm-3m", "share_of_atoms": 0.429, "formation_energy_eV_per_atom": -0.298, "structure_is_from": "the Materials Project"}], "energy_above_that_mixture_meV_per_atom": 50}, "notes_on_the_results": {"notes": ["No lower state came from starting with parallel or opposed spins."]}, "run_times": {"relaxation_and_ground_state": ["The learned potential PET-MAD, first guess at the structure, which DFT may not use (7 atoms): 16 s on 4 vCPUs (Intel Xeon).", "Our DFT code, r²SCAN single point, 7 runs (7 atoms): from 9 s (338 k-points, light settings) to 27 s (722 k-points) on 4 vCPUs, summing to 1.9 min.", "Our DFT code, r²SCAN single point, 3 runs (14 atoms, spin-polarised, light settings): from 10 s (169 k-points) to 22 s (196 k-points) on 16 vCPUs, summing to 47 s.", "Our DFT code, r²SCAN relaxation (7 atoms, 338 k-points, 4 steps): 17 s on 4 vCPUs (Intel Xeon).", "Our DFT code, r²SCAN single point with band energies (7 atoms, 392 k-points, bands at 180 k-points): 8 s on 16 vCPUs (Intel Xeon).", "Our DFT code, r²SCAN single point with density of states (7 atoms, 121 k-points, 968-point k-mesh for the density of states): 22 s on 4 vCPUs (Intel Xeon).", "Our DFT code, r²SCAN+SOC single point with density of states (7 atoms, 121 k-points, 968-point k-mesh for the density of states): 13 s on 16 vCPUs (AMD EPYC).", "Together these used 29 vCPU-minutes."]}}